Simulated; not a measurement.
{"material": "amorphous Al₀.₆Nb₀.₄O₁.₉ on GaAs", "family": "amorphous insulators on silicon, germanium and other cubic channels", "design": {"channel": "GaAs", "host": "Al", "guest": "Nb", "share": 0.4, "nitrogen": 0}, "what": "one periodic stack of amorphous Al₀.₆Nb₀.₄O₁.₉ and GaAs(001), with two interfaces", "formula": "Al29Ga48Nb19As40O103", "method": "A stack is periodic, with two abrupt interfaces on GaAs(001), and has no native oxide, interlayer, hydrogen or fixed charge. Both of the channel's faces end in Ga. The insulator has just enough extra anions to take the electrons of the faces' cut bonds. The insulator was melted and quenched between the faces by the learned potential PET-MAD, with every mass set to 25 u, under restraints that keep the channel whole, its back bonds free of anions, the anions apart and the film unpolarised. Then r²SCAN relaxed it for up to about eight steps at one k-point, with the channel's inner planes held, and lined up the two sides by the potentials at their atoms. The insulator's edges are medians over 6 cells of the glass alone, which PET-MAD quenched and r²SCAN relaxed. They are from PBE0 with 1/ε∞ of exact exchange, in one snapshot of PET-MAD's zero-point and 300 K vibrations. The channel's edges are HSE06's at r²SCAN's lattice, with the valence edge raised as spin–orbit coupling raises r²SCAN's. The code is our DFT code, but for the channel's lattice and spin–orbit shift and the glass's ε∞, which are VASP's.", "check_against_measurements": {"summary": "This method failed its check, against internal photoemission from one group on 12 channels and photoemission from seven groups on silicon. Between channels, a change in the insulator's conduction edge over the channel's valence edge was 0.68 eV off (root mean square), where 0.5 was allowed and predicting no change gives 0.70. A change of insulator was 0.69 eV off for electrons, against 0.64, and 0.87 for holes, against 0.92. Without silica, both were about twice as far off as predicting no change. Against internal photoemission, the conduction edges of insulators other than silica lay 0.5 eV too low on silicon, on average, and 0.5 eV too high on germanium. Barriers for holes were 0.7 eV too high on average, and Al₂O₃'s and HfO₂'s on silicon 0.9 to 2.3 eV too high. Nine of the alloy channels weren't compared, SiGe among them. The channel's gap, which the barrier for electrons subtracts, is unchecked, as are the density, the permittivity and the bonds.", "properties": {}}, "caveats": ["The potential feels no long-range field, and it sets where the ions near the interface end up, and so the interface's dipole. Melting eight pairs again in r²SCAN moved their mean barriers by up to 0.7 eV, and the standard errors leave that out.", "A stack has a gap if r²SCAN gives it over 0.3 eV at its one k-point. The others are averaged in, and the mean is unsound if they are the majority.", "By our own rule, a cell is partly crystallised if its cations' strongest Bragg peak is over half a perfect crystal's. Glassy ones have 0.15 to 0.4 of it, and some lie between.", "The hybrid's gaps of these glasses can miss those of real films by about 2 eV either way. Silica's is 9.9 eV against a measured 8.9 (Afanas'ev and Stesmans, 2000)."], "against_photoemission": "This very pair wasn't compared. In the check's Al₂O₃ on GaAs, the insulator's conduction edge over the channel's valence edge is 0.12 eV below one group's measured value, and the barrier for holes is 1.19 eV above what follows from that group's gap of the insulator. This design may miss by another amount.", "this_stack": {"electron_barrier_ev": 1.379, "hole_barrier_ev": 3.675, "r2scan_gap_at_one_k_point_ev": 1.605}, "mean_of_all_stacks": {"electron_barrier_ev": 1.296, "hole_barrier_ev": 3.758, "percent_with_a_gap": 100.0}, "partly_crystallised": false, "strongest_bragg_peak_of_the_cations": 0.278, "mean_atom_of_the_channel_faces": {"bonds_to_insulator_anions": 2.062, "bonds_to_insulator_cations": 0.125, "bonds_along_the_face": 0.0, "share_with_under_four_bonds": 0.0}, "largest_force_left_ev_angstrom": 0.086, "quench_ps": 13.8, "structure_from_learned_potential": {"lattice_angstrom": [[11.336, 0.0, 0.0], [0.0, 11.336, 0.0], [0.0, 0.0, 32.383]], "sites_fractional": [["Ga", 0.9899, 0.0025, 0.4175], ["Ga", 0.2699, 0.2896, 0.4367], ["Ga", 0.9822, 0.483, 0.4383], ["Ga", 0.2484, 0.7952, 0.4374], ["Ga", 0.4712, 0.9798, 0.4419], ["Ga", 0.7672, 0.2802, 0.4373], ["Ga", 0.4946, 0.5209, 0.44], ["Ga", 0.782, 0.7739, 0.4393], ["As", 0.1227, 0.381, 0.3933], ["As", 0.3785, 0.1333, 0.3975], ["As", 0.1305, 0.8823, 0.3836], ["As", 0.3615, 0.6369, 0.3974], ["As", 0.6192, 0.3856, 0.3969], ["As", 0.858, 0.1403, 0.3887], ["As", 0.6239, 0.8755, 0.3992], ["As", 0.8767, 0.6252, 0.3948], ["Ga", 0.0015, 0.252, 0.3488], ["Ga", 0.2598, 0.0124, 0.3482], ["Ga", 0.0001, 0.7461, 0.3487], ["Ga", 0.2514, 0.5064, 0.3507], ["Ga", 0.5042, 0.2523, 0.3516], ["Ga", 0.7405, 0.9966, 0.3503], ["Ga", 0.4996, 0.7495, 0.353], ["Ga", 0.7492, 0.5019, 0.3509], ["As", 0.125, 0.125, 0.3063], ["As", 0.375, 0.375, 0.3063], ["As", 0.125, 0.625, 0.3063], ["As", 0.375, 0.875, 0.3063], ["As", 0.625, 0.125, 0.3063], ["As", 0.875, 0.375, 0.3063], ["As", 0.625, 0.625, 0.3063], ["As", 0.875, 0.875, 0.3063], ["Ga", 0.0, 0.0, 0.2626], ["Ga", 0.25, 0.25, 0.2626], ["Ga", 0.0, 0.5, 0.2626], ["Ga", 0.25, 0.75, 0.2626], ["Ga", 0.5, 0.0, 0.2626], ["Ga", 0.75, 0.25, 0.2626], ["Ga", 0.5, 0.5, 0.2626], ["Ga", 0.75, 0.75, 0.2626], ["As", 0.125, 0.375, 0.2188], ["As", 0.375, 0.125, 0.2188], ["As", 0.125, 0.875, 0.2188], ["As", 0.375, 0.625, 0.2188], ["As", 0.625, 0.375, 0.2188], ["As", 0.875, 0.125, 0.2188], ["As", 0.625, 0.875, 0.2188], ["As", 0.875, 0.625, 0.2188], ["Ga", 0.0, 0.25, 0.175], ["Ga", 0.25, 0.0, 0.175], ["Ga", 0.0, 0.75, 0.175], ["Ga", 0.25, 0.5, 0.175], ["Ga", 0.5, 0.25, 0.175], ["Ga", 0.75, 0.0, 0.175], ["Ga", 0.5, 0.75, 0.175], ["Ga", 0.75, 0.5, 0.175], ["As", 0.125, 0.125, 0.1313], ["As", 0.375, 0.375, 0.1313], ["As", 0.125, 0.625, 0.1313], ["As", 0.375, 0.875, 0.1313], ["As", 0.625, 0.125, 0.1313], ["As", 0.875, 0.375, 0.1313], ["As", 0.625, 0.625, 0.1313], ["As", 0.875, 0.875, 0.1313], ["Ga", 0.9997, 0.0012, 0.0855], ["Ga", 0.2521, 0.248, 0.0857], ["Ga", 0.9987, 0.5003, 0.0874], ["Ga", 0.2524, 0.7531, 0.0864], ["Ga", 0.4974, 0.9975, 0.0867], ["Ga", 0.7557, 0.2476, 0.0883], ["Ga", 0.5033, 0.4924, 0.0879], ["Ga", 0.7545, 0.7503, 0.0878], ["As", 0.1145, 0.3706, 0.0428], ["As", 0.3784, 0.1232, 0.0416], ["As", 0.1333, 0.8852, 0.0413], ["As", 0.3773, 0.6173, 0.0447], ["As", 0.6326, 0.3693, 0.0463], ["As", 0.8761, 0.131, 0.0406], ["As", 0.6302, 0.8736, 0.0438], ["As", 0.8799, 0.6299, 0.043], ["Ga", 0.9773, 0.2741, 0.9925], ["Ga", 0.2282, 0.0379, 0.9952], ["Ga", 0.0238, 0.742, 0.0017], ["Ga", 0.2286, 0.5108, 0.0047], ["Ga", 0.525, 0.2332, 0.0004], ["Ga", 0.7282, 0.0247, 0.0006], ["Ga", 0.532, 0.7154, 0.0061], ["Ga", 0.7517, 0.4987, 0.0033], ["O", 0.6332, 0.8506, 0.8317], ["Al", 0.9724, 0.653, 0.6286], ["O", 0.2761, 0.6189, 0.6902], ["O", 0.5823, 0.665, 0.8822], ["O", 0.5327, 0.5359, 0.6855], ["O", 0.2378, 0.5177, 0.5429], ["O", 0.4954, 0.4548, 0.7625], ["O", 0.0307, 0.5494, 0.8189], ["O", 0.6328, 0.8861, 0.7293], ["O", 0.885, 0.4204, 0.8704], ["Nb", 0.0977, 0.1264, 0.5054], ["Al", 0.4214, 0.6351, 0.6705], ["Nb", 0.6375, 0.5113, 0.7442], ["O", 0.23, 0.0366, 0.5202], ["Nb", 0.4166, 0.8937, 0.922], ["O", 0.7402, 0.3962, 0.5487], ["Al", 0.7151, 0.0555, 0.6049], ["Nb", 0.3339, 0.6495, 0.5636], ["Al", 0.7362, 0.7815, 0.713], ["O", 0.5555, 0.2774, 0.6712], ["O", 0.6006, 0.6068, 0.4693], ["O", 0.4655, 0.7902, 0.9609], ["O", 0.8913, 0.2873, 0.8034], ["Nb", 0.5344, 0.9832, 0.8367], ["Al", 0.5896, 0.6941, 0.5133], ["O", 0.3998, 0.5496, 0.8336], ["O", 0.6458, 0.6281, 0.5593], ["O", 0.0218, 0.8081, 0.8642], ["O", 0.3821, 0.0523, 0.858], ["O", 0.9172, 0.2726, 0.7009], ["O", 0.7459, 0.2361, 0.9095], ["O", 0.6397, 0.0777, 0.557], ["O", 0.2353, 0.4586, 0.948], ["Nb", 0.9734, 0.2421, 0.756], ["O", 0.0016, 0.9707, 0.5184], ["O", 0.3879, 0.7972, 0.8777], ["Al", 0.8412, 0.3575, 0.9207], ["O", 0.2684, 0.2771, 0.5654], ["O", 0.0955, 0.8559, 0.705], ["O", 0.3925, 0.6278, 0.6162], ["Nb", 0.1092, 0.924, 0.6423], ["Nb", 0.2336, 0.2604, 0.6214], ["O", 0.9736, 0.2217, 0.5252], ["O", 0.2531, 0.51, 0.7654], ["O", 0.7482, 0.5066, 0.9195], ["O", 0.2207, 0.2629, 0.4905], ["Nb", 0.9812, 0.8184, 0.4993], ["O", 0.076, 0.2336, 0.6305], ["O", 0.0041, 0.0293, 0.6683], ["O", 0.4711, 0.7874, 0.6772], ["Nb", 0.7049, 0.0805, 0.9076], ["O", 0.7234, 0.4522, 0.7892], ["O", 0.1327, 0.6334, 0.98], ["Nb", 0.9252, 0.8893, 0.9073], ["Nb", 0.449, 0.9098, 0.6358], ["O", 0.2721, 0.4057, 0.6411], ["Al", 0.9812, 0.9619, 0.7177], ["Nb", 0.1114, 0.6764, 0.8463], ["O", 0.3739, 0.766, 0.749], ["Al", 0.7013, 0.7295, 0.856], ["O", 0.9332, 0.624, 0.6808], ["O", 0.9702, 0.8144, 0.9552], ["O", 0.8032, 0.6143, 0.8383], ["O", 0.9465, 0.4383, 0.5554], ["Al", 0.6119, 0.4768, 0.5652], ["Al", 0.5431, 0.9582, 0.5382], ["O", 0.6271, 0.1072, 0.8461], ["O", 0.0588, 0.5264, 0.4864], ["O", 0.9745, 0.2678, 0.9338], ["O", 0.8141, 0.1576, 0.6221], ["O", 0.1188, 0.774, 0.4727], ["O", 0.2943, 0.9758, 0.9466], ["O", 0.5564, 0.9741, 0.9043], ["O", 0.3367, 0.3042, 0.8132], ["O", 0.3773, 0.4102, 0.4647], ["Al", 0.4166, 0.6344, 0.8759], ["O", 0.8764, 0.3808, 0.4645], ["Al", 0.3701, 0.4516, 0.7953], ["O", 0.2302, 0.6338, 0.8879], ["O", 0.6638, 0.4561, 0.6157], ["O", 0.4622, 0.4603, 0.5521], ["O", 0.3473, 0.1559, 0.6415], ["O", 0.7904, 0.9852, 0.9493], ["Al", 0.262, 0.9445, 0.5612], ["O", 0.4388, 0.0117, 0.6932], ["O", 0.4157, 0.9597, 0.5729], ["O", 0.0932, 0.6433, 0.7434], ["Al", 0.8581, 0.5925, 0.8915], ["O", 0.0148, 0.8024, 0.6264], ["O", 0.8507, 0.3902, 0.9767], ["O", 0.3926, 0.2946, 0.8983], ["O", 0.4695, 0.9872, 0.7822], ["O", 0.8327, 0.735, 0.4921], ["O", 0.6228, 0.838, 0.524], ["O", 0.8923, 0.3979, 0.6384], ["O", 0.1672, 0.1995, 0.8792], ["Al", 0.38, 0.4066, 0.9355], ["O", 0.014, 0.7001, 0.5451], ["O", 0.1146, 0.3129, 0.7617], ["Nb", 0.066, 0.5464, 0.5421], ["Al", 0.9129, 0.4498, 0.6932], ["Nb", 0.4721, 0.891, 0.7339], ["Al", 0.6117, 0.1632, 0.5125], ["Al", 0.9234, 0.2397, 0.6457], ["O", 0.1006, 0.5731, 0.6145], ["O", 0.9081, 0.8892, 0.4464], ["Al", 0.1823, 0.5219, 0.66], ["O", 0.4399, 0.3504, 0.9789], ["O", 0.9382, 0.4574, 0.752], ["O", 0.8421, 0.6224, 0.6007], ["O", 0.8821, 0.835, 0.7237], ["O", 0.7687, 0.9045, 0.5972], ["Nb", 0.7107, 0.7545, 0.603], ["O", 0.2856, 0.8899, 0.642], ["Al", 0.8209, 0.4605, 0.5953], ["O", 0.4543, 0.5356, 0.9202], ["O", 0.0091, 0.5913, 0.9043], ["O", 0.5499, 0.8073, 0.6051], ["O", 0.0824, 0.4536, 0.6934], ["Al", 0.8558, 0.3274, 0.5177], ["Nb", 0.8768, 0.4605, 0.8136], ["Al", 0.1031, 0.4774, 0.7488], ["O", 0.7205, 0.7478, 0.6597], ["O", 0.4344, 0.6852, 0.5228], ["O", 0.8104, 0.9955, 0.8759], ["O", 0.1307, 0.1501, 0.9734], ["O", 0.1516, 0.0059, 0.595], ["O", 0.6867, 0.6665, 0.745], ["O", 0.2046, 0.7251, 0.805], ["Al", 0.6075, 0.5739, 0.9258], ["O", 0.5759, 0.0403, 0.6349], ["O", 0.5352, 0.042, 0.49], ["Al", 0.1435, 0.576, 0.9291], ["O", 0.619, 0.1221, 0.9719], ["Al", 0.2494, 0.6653, 0.7513], ["O", 0.4867, 0.2535, 0.5186], ["Al", 0.0019, 0.7287, 0.7141], ["Nb", 0.3624, 0.3523, 0.5226], ["Nb", 0.3182, 0.2092, 0.8589], ["O", 0.7359, 0.4414, 0.7008], ["Al", 0.4899, 0.1465, 0.6642], ["O", 0.2464, 0.7875, 0.5622], ["Al", 0.079, 0.1575, 0.9218], ["O", 0.981, 0.075, 0.7534], ["O", 0.632, 0.6066, 0.9793], ["O", 0.3645, 0.8768, 0.4616], ["Al", 0.6152, 0.415, 0.6643], ["O", 0.7365, 0.2274, 0.4911], ["O", 0.0238, 0.0179, 0.9101], ["O", 0.8055, 0.7494, 0.8972], ["O", 0.0778, 0.1057, 0.4504]]}, "structure_after_r2scan": {"lattice_angstrom": [[11.336, 0.0, 0.0], [0.0, 11.336, 0.0], [0.0, 0.0, 32.383]], "sites_fractional": [["Ga", 0.9908, 0.9992, 0.4187], ["Ga", 0.2662, 0.2833, 0.4377], ["Ga", 0.9755, 0.4785, 0.4383], ["Ga", 0.2484, 0.7892, 0.4377], ["Ga", 0.4694, 0.9761, 0.4418], ["Ga", 0.7634, 0.2736, 0.4376], ["Ga", 0.4914, 0.51, 0.4406], ["Ga", 0.7835, 0.7732, 0.44], ["As", 0.1209, 0.3785, 0.3943], ["As", 0.3767, 0.1312, 0.3981], ["As", 0.1304, 0.8792, 0.3843], ["As", 0.3619, 0.6318, 0.3982], ["As", 0.618, 0.3808, 0.3968], ["As", 0.8592, 0.1367, 0.3894], ["As", 0.6241, 0.8738, 0.3999], ["As", 0.8742, 0.6239, 0.3949], ["Ga", 0.001, 0.251, 0.3491], ["Ga", 0.2589, 0.011, 0.3485], ["Ga", 0.999, 0.7446, 0.3488], ["Ga", 0.2499, 0.5041, 0.351], ["Ga", 0.5018, 0.2499, 0.3513], ["Ga", 0.7402, 0.9953, 0.3503], ["Ga", 0.499, 0.7476, 0.3533], ["Ga", 0.7476, 0.5, 0.3509], ["As", 0.125, 0.125, 0.3063], ["As", 0.375, 0.375, 0.3063], ["As", 0.125, 0.625, 0.3063], ["As", 0.375, 0.875, 0.3063], ["As", 0.625, 0.125, 0.3063], ["As", 0.875, 0.375, 0.3063], ["As", 0.625, 0.625, 0.3063], ["As", 0.875, 0.875, 0.3063], ["Ga", 0.0, 0.0, 0.2626], ["Ga", 0.25, 0.25, 0.2626], ["Ga", 0.0, 0.5, 0.2626], ["Ga", 0.25, 0.75, 0.2626], ["Ga", 0.5, 0.0, 0.2626], ["Ga", 0.75, 0.25, 0.2626], ["Ga", 0.5, 0.5, 0.2626], ["Ga", 0.75, 0.75, 0.2626], ["As", 0.125, 0.375, 0.2188], ["As", 0.375, 0.125, 0.2188], ["As", 0.125, 0.875, 0.2188], ["As", 0.375, 0.625, 0.2188], ["As", 0.625, 0.375, 0.2188], ["As", 0.875, 0.125, 0.2188], ["As", 0.625, 0.875, 0.2188], ["As", 0.875, 0.625, 0.2188], ["Ga", 0.0, 0.25, 0.175], ["Ga", 0.25, 0.0, 0.175], ["Ga", 0.0, 0.75, 0.175], ["Ga", 0.25, 0.5, 0.175], ["Ga", 0.5, 0.25, 0.175], ["Ga", 0.75, 0.0, 0.175], ["Ga", 0.5, 0.75, 0.175], ["Ga", 0.75, 0.5, 0.175], ["As", 0.125, 0.125, 0.1313], ["As", 0.375, 0.375, 0.1313], ["As", 0.125, 0.625, 0.1313], ["As", 0.375, 0.875, 0.1313], ["As", 0.625, 0.125, 0.1313], ["As", 0.875, 0.375, 0.1313], ["As", 0.625, 0.625, 0.1313], ["As", 0.875, 0.875, 0.1313], ["Ga", 0.0008, 0.9992, 0.086], ["Ga", 0.253, 0.2467, 0.0862], ["Ga", 0.999, 0.4987, 0.0874], ["Ga", 0.2528, 0.7515, 0.0868], ["Ga", 0.4985, 0.9961, 0.0872], ["Ga", 0.7565, 0.2471, 0.088], ["Ga", 0.5043, 0.4915, 0.0876], ["Ga", 0.7547, 0.7486, 0.0878], ["As", 0.1141, 0.3655, 0.0435], ["As", 0.3781, 0.1206, 0.0422], ["As", 0.1332, 0.8818, 0.0418], ["As", 0.3761, 0.6155, 0.0447], ["As", 0.6339, 0.3688, 0.0455], ["As", 0.8769, 0.1269, 0.0412], ["As", 0.629, 0.871, 0.0441], ["As", 0.8778, 0.6255, 0.0428], ["Ga", 0.982, 0.2632, 0.9928], ["Ga", 0.2278, 0.0334, 0.9965], ["Ga", 0.0227, 0.7372, 0.0031], ["Ga", 0.2279, 0.5062, 0.0061], ["Ga", 0.5256, 0.2291, 0.0015], ["Ga", 0.728, 0.0205, 0.0018], ["Ga", 0.5288, 0.7156, 0.0063], ["Ga", 0.7538, 0.4948, 0.0006], ["O", 0.6336, 0.8401, 0.8324], ["Al", 0.9688, 0.6372, 0.6304], ["O", 0.2721, 0.6033, 0.6921], ["O", 0.5797, 0.6539, 0.8824], ["O", 0.5289, 0.5222, 0.6872], ["O", 0.2305, 0.5079, 0.5435], ["O", 0.4926, 0.443, 0.7649], ["O", 0.0275, 0.5339, 0.8205], ["O", 0.6285, 0.8703, 0.7313], ["O", 0.8789, 0.4112, 0.8731], ["Nb", 0.0967, 0.1176, 0.5071], ["Al", 0.4172, 0.6216, 0.6723], ["Nb", 0.6349, 0.4966, 0.7458], ["O", 0.2299, 0.03, 0.5233], ["Nb", 0.4117, 0.8922, 0.9217], ["O", 0.7352, 0.3852, 0.5498], ["Al", 0.7115, 0.0404, 0.6053], ["Nb", 0.3282, 0.6366, 0.5657], ["Al", 0.7332, 0.7666, 0.7152], ["O", 0.5534, 0.2637, 0.6727], ["O", 0.5939, 0.588, 0.4731], ["O", 0.4603, 0.792, 0.9614], ["O", 0.8913, 0.2748, 0.8065], ["Nb", 0.5346, 0.9717, 0.8375], ["Al", 0.5815, 0.6834, 0.5147], ["O", 0.3924, 0.5383, 0.8357], ["O", 0.6416, 0.6186, 0.5606], ["O", 0.0175, 0.7948, 0.8642], ["O", 0.384, 0.0408, 0.8618], ["O", 0.9133, 0.2578, 0.7025], ["O", 0.7407, 0.2274, 0.9106], ["O", 0.6358, 0.0652, 0.5578], ["O", 0.2315, 0.4511, 0.9494], ["Nb", 0.9687, 0.2278, 0.7579], ["O", 0.0051, 0.9621, 0.5198], ["O", 0.3861, 0.7893, 0.8783], ["Al", 0.8407, 0.3435, 0.9227], ["O", 0.2637, 0.268, 0.5671], ["O", 0.094, 0.8404, 0.7078], ["O", 0.3863, 0.6149, 0.6184], ["Nb", 0.1067, 0.9088, 0.6447], ["Nb", 0.2308, 0.2451, 0.623], ["O", 0.97, 0.2134, 0.525], ["O", 0.2491, 0.4946, 0.7671], ["O", 0.7441, 0.4992, 0.9239], ["O", 0.2199, 0.2557, 0.4919], ["Nb", 0.9818, 0.8103, 0.5], ["O", 0.0731, 0.2194, 0.6325], ["O", 0.0027, 0.0137, 0.671], ["O", 0.4672, 0.7734, 0.6789], ["Nb", 0.7042, 0.0701, 0.9093], ["O", 0.7218, 0.4376, 0.7904], ["O", 0.1311, 0.6275, 0.9816], ["Nb", 0.9231, 0.8783, 0.9078], ["Nb", 0.4465, 0.8961, 0.637], ["O", 0.2689, 0.3887, 0.6439], ["Al", 0.9799, 0.9463, 0.7201], ["Nb", 0.108, 0.6638, 0.8478], ["O", 0.3708, 0.7498, 0.7506], ["Al", 0.6997, 0.7183, 0.8569], ["O", 0.9286, 0.6075, 0.6827], ["O", 0.9679, 0.8041, 0.9556], ["O", 0.7995, 0.6009, 0.8398], ["O", 0.9415, 0.4274, 0.5564], ["Al", 0.6067, 0.4668, 0.566], ["Al", 0.5366, 0.9489, 0.5377], ["O", 0.6268, 0.0959, 0.8457], ["O", 0.0501, 0.5214, 0.487], ["O", 0.9712, 0.2524, 0.9337], ["O", 0.8118, 0.1401, 0.6237], ["O", 0.1197, 0.7667, 0.474], ["O", 0.2915, 0.9754, 0.9469], ["O", 0.5587, 0.9642, 0.9053], ["O", 0.3353, 0.2908, 0.8148], ["O", 0.3753, 0.4, 0.4661], ["Al", 0.4131, 0.6271, 0.877], ["O", 0.8707, 0.3755, 0.4648], ["Al", 0.3667, 0.439, 0.7975], ["O", 0.2257, 0.6264, 0.8895], ["O", 0.6588, 0.4447, 0.6168], ["O", 0.4548, 0.4542, 0.5544], ["O", 0.3461, 0.1413, 0.6424], ["O", 0.7913, 0.9782, 0.9505], ["Al", 0.2581, 0.9327, 0.5631], ["O", 0.4388, 0.9985, 0.6949], ["O", 0.4129, 0.9457, 0.5744], ["O", 0.0886, 0.6267, 0.7446], ["Al", 0.8543, 0.5802, 0.8934], ["O", 0.0114, 0.7862, 0.6298], ["O", 0.8563, 0.3817, 0.9775], ["O", 0.3896, 0.2882, 0.8998], ["O", 0.4644, 0.9724, 0.7837], ["O", 0.8341, 0.727, 0.492], ["O", 0.6137, 0.8285, 0.5224], ["O", 0.8874, 0.3823, 0.6396], ["O", 0.1674, 0.188, 0.8807], ["Al", 0.3763, 0.4011, 0.9369], ["O", 0.0089, 0.6911, 0.5467], ["O", 0.1106, 0.2964, 0.7626], ["Nb", 0.059, 0.5376, 0.5424], ["Al", 0.9098, 0.4341, 0.6946], ["Nb", 0.4678, 0.8761, 0.7355], ["Al", 0.6092, 0.1547, 0.5139], ["Al", 0.9199, 0.2245, 0.6471], ["O", 0.0975, 0.5586, 0.6167], ["O", 0.9096, 0.8862, 0.4481], ["Al", 0.1787, 0.5061, 0.6617], ["O", 0.4395, 0.3457, 0.9798], ["O", 0.9348, 0.4405, 0.7536], ["O", 0.8382, 0.6071, 0.6028], ["O", 0.8795, 0.8195, 0.7254], ["O", 0.7641, 0.8893, 0.5981], ["Nb", 0.7067, 0.7396, 0.6051], ["O", 0.2834, 0.8777, 0.6448], ["Al", 0.8165, 0.4464, 0.5963], ["O", 0.4492, 0.5312, 0.922], ["O", 0.0056, 0.5809, 0.9057], ["O", 0.5462, 0.7914, 0.6068], ["O", 0.0785, 0.4379, 0.6949], ["Al", 0.8517, 0.3188, 0.5177], ["Nb", 0.8746, 0.4469, 0.8156], ["Al", 0.0994, 0.4616, 0.7501], ["O", 0.7178, 0.7347, 0.6618], ["O", 0.4272, 0.6768, 0.5252], ["O", 0.8089, 0.9845, 0.8769], ["O", 0.1268, 0.144, 0.975], ["O", 0.1484, 0.9916, 0.5977], ["O", 0.6863, 0.6511, 0.7472], ["O", 0.1991, 0.7111, 0.8059], ["Al", 0.6025, 0.5688, 0.9274], ["O", 0.5733, 0.0254, 0.636], ["O", 0.53, 0.0371, 0.4908], ["Al", 0.1395, 0.5684, 0.931], ["O", 0.6181, 0.1151, 0.9731], ["Al", 0.2449, 0.6502, 0.7526], ["O", 0.4853, 0.2466, 0.5222], ["Al", 0.9987, 0.7134, 0.7153], ["Nb", 0.3584, 0.3432, 0.524], ["Nb", 0.3184, 0.198, 0.861], ["O", 0.7323, 0.4274, 0.7022], ["Al", 0.4879, 0.1322, 0.6656], ["O", 0.2416, 0.7754, 0.5654], ["Al", 0.0778, 0.1442, 0.9228], ["O", 0.9788, 0.0613, 0.7553], ["O", 0.628, 0.6072, 0.98], ["O", 0.3647, 0.8712, 0.4617], ["Al", 0.6112, 0.4022, 0.6655], ["O", 0.7328, 0.2191, 0.4915], ["O", 0.0249, 0.0044, 0.9106], ["O", 0.8025, 0.7382, 0.8983], ["O", 0.0813, 0.0979, 0.4521]]}, "definitions": "The barrier for holes is the channel's valence edge less the insulator's, and that for electrons is the insulator's conduction edge less the channel's. By our own rule, the glass's valence edge passes over one filled level for every 20 anions, which in oxides usually puts it 0.2 to 0.7 eV under the highest, and with nitrogen can put it further. Its conduction edge passes over up to as many empty levels that are spread over fewer than ten atoms.", "run_times": ["r²SCAN and HSE06 on the channel's crystal in our DFT code (8 atoms): 46 s on 16 vCPUs (Intel Xeon).", "melt, quench and vibrations of the glass with PET-MAD, 6 runs (110 atoms): 2,192 to 2,591 s each on 4 vCPUs (AMD EPYC).", "r²SCAN relaxation of the glass in our DFT code, 6 runs (110 atoms): 240 to 604 s each on 16 vCPUs (AMD EPYC, Intel Xeon).", "levels of the glass in our DFT code, once with HSE06 and twice with dielectric-dependent PBE0, 6 runs (110 atoms): 267 to 481 s each on 16 vCPUs (AMD EPYC, Intel Xeon).", "melt and quench of the insulator on the channel with PET-MAD, 10 runs (239 atoms): 715 to 1,659 s each on 16 vCPUs (AMD EPYC, Intel Xeon).", "r²SCAN relaxation of the stack in our DFT code, 10 runs (239 atoms): 242 to 901 s each on 16 vCPUs (Intel Xeon)."]}